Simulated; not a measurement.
{"property": "core-level binding energies and their shifts (XPS)", "surface": "α-cristobalite SiO₂(101) with 4.9 single silanols per nm²", "species": "InBr3 (indium tribromide), adsorbed whole. Its In is bonded to 1 O of the surface. It accepts 2 hydrogen bonds.", "structure_from": "r²SCAN+rVV10 in our DFT code relaxed it, after a search with a learned potential. It's the lowest structure found in which the adsorbate stays whole, and its reactions, which may lead lower, weren't searched for. In that functional it lies at -1.25 eV from the clean slab and the free adsorbate.", "series": ["Core levels after adsorption of compounds of In on α-cristobalite SiO₂(101) with 4.9 single silanols per nm², changing the ligands", "Core levels after adsorption of the compounds MBr3 on α-cristobalite SiO₂(101) with 4.9 single silanols per nm², changing the central atom M"], "slab": "The slab was cut from the bulk crystal, with two sheets of tetrahedra. Its lowest layers are held at the bulk's places, and their cut bonds are capped with H. Its top was annealed with the learned potential PET-MAD-S 1.6, and r²SCAN+rVV10 then chose among several forms. Here its cell has 64 O, 32 Si, 16 H, In and 3 Br in all, on 1.63 nm², which makes 0.61 of the added species per nm².", "definition": "A binding energy is the energy that takes one electron out of that atom's core shell, with the other electrons relaxed and the nuclei held, as in the main line of an X-ray photoelectron spectrum (XPS). It counts from the clean face's vacuum level, with the substrate's own lines held where they are on the clean face, as spectra are aligned in practice. A measured spectrum counts from the sample's Fermi level, and so lies several eV lower, so it's the distances between the lines here, the substrate's included, that compare with one. A shift is this line less the other, so that a positive one is a higher binding energy. Its initial-state part is the change in the depth of the shell's Kohn–Sham level without a hole, and its final-state part is the rest, which is negative where the hole is better screened. Satellites, multiplets and vibrations are left out.", "method": "Plane-wave PAW DFT in VASP 6.6.1, in r²SCAN, HSE06 and PBEsol, all on that one structure, with a cutoff of 450 eV, real-space projectors, Gaussian smearing of 0.05 eV, the Γ point, and the Coulomb kernel cut off across the vacuum. The PAW files are O, Si_GW, H, In_d and Br_GW. Each energy is the difference of two self-consistent total energies, with and without the hole (ΔSCF). The hole is spherical and has no spin, and the rest of the core is frozen. The runs have no spin. The electron leaves the slab. Our own classical correction turns the thin slab, with a hole in every cell, into a thick solid with one hole. It treats the hole as a charge in a layered dielectric (after Komsa and Pasquarello, Phys. Rev. Lett. 110, 095505, 2013), whose permittivity is the slab's own answer to a field in r²SCAN. With a hole the bands' fillings are held, with few or no empty bands, so VASP's warnings of too few bands and of their order are expected. The energy is minimised until a step gains under 3 meV, or for at most 16 steps (twice, if those still gain over 30), in PBEsol from the ground state's orbitals, and then in each other functional from the last one's. That aims at the state which grows out of the ground state, though where the hole pulls an empty level down, electrons can drift into it. Charges are Bader's, from critic2, and count the hole's own. They're only a rough guide to a shift, since a hole makes its atom's basin swell, and the border between two atoms of one element moves easily. So a species' gain of Bader electrons overstates what the hole draws from the slab, most of all where its atom is bonded to the surface. A bond here is a distance within about 0.4 Å of the sum of two covalent radii.", "scale": "The calculation gives only differences, so each functional is made to match one measured line of each element, which no shift depends on: In 3d5/2 at 443.9 eV from the Fermi level in indium (as given by the X-Ray Data Booklet), with HSE06 made to match r²SCAN on InMe3 gas instead; Br 3d5/2 at 77.36 eV in HBr gas (as given by Beach, 1985); O 1s at 539.9 eV in H2O gas (as given by Ozaki et al., 2016); Si 2p3/2 at 107.1 eV in SiH4 gas (our estimate from the 107.3 eV that Ozaki et al., 2016 give for Si 2p, which we take for the doublet's centre). ", "known_errors": "Our lab check was on OH, water and small molecules on oxides, half of them on TiO₂. r²SCAN missed 14 measured shifts between two lines of one element in one sample by 0.30 eV on average, or 11% of their mean size (HSE06 by 0.31 eV and PBEsol by 0.29 eV), and by 1.1 at most, and had the right sign in 14 of the 14 of 0.2 eV or more. It missed 4 distances between lines of unlike elements by 0.34 eV on average, or 0.16% (HSE06 by 0.26 eV and PBEsol by 0.53 eV), and by 0.5 at most. That met our own marks. It had no case like this one, with such a species on this sort of substrate, so these values' errors may be larger. The scale of In is set in a metallic crystal, and carries over to other materials less well. On such scales r²SCAN's binding energies of gases were off from measurements by -0.1 to +0.1 eV for Sn, -1.2 to -0.3 eV for Ti, -1.1 to -0.3 eV for Cr, +0.3 to +0.4 eV for Fe and +0.2 to +0.9 eV for Co (at most 0.3%), and no other element was tested. A distance between such a line and another element's has that error too, and shifts between like compounds should be surer. On the molecules by which we chose the PAW files, r²SCAN's shifts differed on average from those of all-electron PySCF, whose whole core relaxes, by 0.04 eV for In (2%; 3 molecules; 0.08 eV in the final-state part alone), 0.08 eV for Br (3%; 4 molecules; 0.01 eV in the final-state part alone), 0.03 eV for O (2%; 8 molecules; 0.05 eV in the final-state part alone) and 0.18 eV for Si (7%; 6 molecules; 0.11 eV in the final-state part alone). In tests on a few insulators and semiconductors, a line moved by 0.03 eV on average and 0.16 at most with the holes twice as far apart, at the same coverage (21 holes, in PBEsol); by 0.03 eV on average and 0.10 at most with a thicker slab (9 holes, in PBEsol); by 0.01 eV on average and 0.08 at most with a finer k-mesh (15 holes, in PBEsol); by 0.03 eV on average and 0.13 at most with a cutoff of 600 eV and exact projectors (9 holes, in r²SCAN). Between our thin slabs of one compound, the distance of the substrate's own lines from each other varies by up to about 0.4 eV (0.7 in SrTiO₃). No shift of a surface species from a free molecule was checked against measurements, and such a one also has the error of the face's vacuum level. The lines are for this coverage, and include the field of the species in the other cells. In three PBEsol tests outside metals, a quarter of the coverage moved a line by 0.14 to 0.37 eV, or 14 to 27% of the species' change to the vacuum level. A line also depends on its structure: bonds 0.02 Å shorter moved one molecule's Hf 4f by 0.22 eV.", "substrate": {"about": "Its own lines are of a hole on one atom near the clean slab's middle, which is only 4 Å under its outermost atoms, moved by their initial-state shifts to the mean of that element's atoms there.", "binding_energy_eV": {"Si 2p3/2": {"r²SCAN": 108.64, "HSE06": 108.69, "PBEsol": 108.4}, "O 1s": {"r²SCAN": 537.97, "HSE06": 537.95, "PBEsol": 537.94}}, "electronic_permittivity_in_the_slab's_middle_in_r²SCAN": 2.2, "change_of_the_vacuum_level_from_the_clean_face's_in_r²SCAN_eV": 0.34}, "lines": [{"line": "In 3d5/2", "atom": "In1", "which_is": "In in InBr3, bonded to 3 Br, and to O of the surface", "atoms_like_it_with_itself": 1, "bond_lengths_ang": {"Br": [2.45, 2.48, 2.49], "surface O": [2.23]}, "height_over_the_clean_face's_outermost_heavy_atom_ang": 2.1, "binding_energy_eV": {"r²SCAN": 451.66, "HSE06": 451.69, "PBEsol": 451.5}, "shifts": [{"from": "free InBr3's In bonded to 3 Br", "eV": {"r²SCAN": -1.27, "HSE06": -1.28, "PBEsol": -1.28}, "initial-state_part_in_r²SCAN_eV": -0.68, "final-state_part_in_r²SCAN_eV": -0.59}], "in_r²SCAN": {"bader_charge_without_and_with_the_hole_e": [1.51, 1.82], "species'_gain_of_bader_electrons_with_the_hole": 0.1, "correction_for_the_hole's_images_already_included_eV": 2.28}}, {"line": "Br 3d5/2", "atom": "Br2", "which_is": "Br in InBr3, bonded to In", "atoms_like_it_with_itself": 3, "bond_lengths_ang": {"In": [2.49]}, "hydrogen_bonds": ["accepted from O, 2.42 Å from the H"], "height_over_the_clean_face's_outermost_heavy_atom_ang": 2.5, "binding_energy_eV": {"r²SCAN": 75.13, "HSE06": 75.14, "PBEsol": 75.14}, "shifts": [{"from": "free InBr3's Br bonded to In", "eV": {"r²SCAN": -0.93, "HSE06": -0.93, "PBEsol": -0.94}, "initial-state_part_in_r²SCAN_eV": -0.39, "final-state_part_in_r²SCAN_eV": -0.54}], "in_r²SCAN": {"bader_charge_without_and_with_the_hole_e": [-0.52, 0.16], "species'_gain_of_bader_electrons_with_the_hole": 0.09, "range_of_the_like_atoms'_initial-state_shifts_from_this_one_eV": [-0.27, 0.03], "correction_for_the_hole's_images_already_included_eV": 2.29}}, {"line": "O 1s", "atom": "O3", "which_is": "surface O bonded to H and Si, and to In of the species", "atoms_like_it_with_itself": 1, "bond_lengths_ang": {"H": [0.98], "Si": [1.67], "species In": [2.23]}, "hydrogen_bonds": ["donated to O, 2.06 Å from the H"], "height_over_the_clean_face's_outermost_heavy_atom_ang": -0.1, "binding_energy_eV": {"r²SCAN": 539.29, "HSE06": 539.29, "PBEsol": 539.16}, "shifts": [{"from": "the substrate's own line", "eV": {"r²SCAN": 1.31, "HSE06": 1.34, "PBEsol": 1.22}, "initial-state_part_in_r²SCAN_eV": 1.36, "final-state_part_in_r²SCAN_eV": -0.05}], "in_r²SCAN": {"bader_charge_without_and_with_the_hole_e": [-1.48, -0.91], "correction_for_the_hole's_images_already_included_eV": 2.11}}], "agreement_of_the_functionals": {"shifts_whose_sign_they_agree_on": 3, "shifts_whose_sign_they_disagree_on": 0, "their_mean_span": "0.05 eV, or 4% of the shifts' mean size"}, "clean_face's_top_atoms'_binding_energies_in_r²SCAN_eV": ["O bonded to H and Si, 0.3 Å deep: 538.52", "O bonded to 2 Si, 1.3 Å deep: 538.13", "O bonded to 2 Si, 1.9 Å deep: 538.04", "O bonded to 2 Si, 2.9 Å deep: 537.98"], "structure": {"about": "In Å, with z along the outward normal. The atoms with lines are numbered, and the rest of the species and the slab's nearest atoms follow.", "cell_ang": [[12.857, 0.0, 0.0], [-2.052, 12.692, 0.0], [0.0, 0.0, 22.0]], "atoms": ["In1 0.00 0.00 0.00", "Br2 -1.86 -1.59 0.46", "O3 0.38 -0.57 -2.13", "Br -0.59 2.37 -0.42", "Br 2.18 -0.55 0.98", "H 0.40 -1.54 -2.24", "Si 0.54 0.31 -3.54", "H -3.01 -1.02 -1.60", "H -2.88 2.50 -1.47", "O 0.72 -0.81 -4.68", "O -0.80 1.14 -3.81", "O 1.80 1.30 -3.40", "O 0.64 -3.57 -2.47", "H 1.50 -3.68 -2.04", "O -3.21 -0.54 -2.41", "O 2.90 -1.98 -3.84", "O -3.58 2.94 -1.97", "Si 1.77 -2.00 -4.99"]}, "run_times": ["the ground state of a slab in VASP, in PBEsol and then r²SCAN and then HSE06, with its answer to a field (116 atoms): 867 s on 16 vCPUs (AMD EPYC).", "a core hole of a slab in VASP, in PBEsol and then r²SCAN and then HSE06, 3 runs (116 atoms): 597 to 807 s each on 16 vCPUs (AMD EPYC, Intel Xeon)."]}